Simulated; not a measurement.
{"material": "amorphous Zr₀.₉La₀.₁O₁.₄₂N₀.₃₅ on monolayer WS₂", "family": "amorphous insulators on monolayer channels", "design": {"channel": "WS2", "host": "Zr", "guest": "La", "share": 0.1, "nitrogen": 0.2}, "what": "one periodic stack of amorphous Zr₀.₉La₀.₁O₁.₄₂N₀.₃₅ and monolayer WS₂, with two interfaces", "formula": "La4W12Zr36H8N14O61S24", "method": "A stack is periodic, with one perfect trigonal prismatic sheet of 12 formula units between the two faces of a film of the insulator. The film was melted and quenched alone by the learned potential PET-MAD, with every mass set to 25 u, and four hydrogens on each face, which extra anions balance (two H₂O in an oxide). Restraints kept it within 21 Å, the anions apart, and each hydrogen on an anion near its face. That potential, with D3's dispersion, laid the sheet on the film and set the stack's height. Then r²SCAN+rVV10 relaxed its atoms for up to about eight steps at Γ, and r²SCAN at one other k-point lined up the sheet and the film's middle by the potentials at their atoms. The insulator's edges are medians over 6 cells of the glass alone, which PET-MAD quenched and r²SCAN relaxed. They are from PBE0 with 1/ε∞ of exact exchange, in one snapshot of PET-MAD's zero-point and 300 K vibrations. The sheet is cut from the 2H crystal, as r²SCAN+rVV10 relaxes that. Its edges are the free sheet's in HSE06, each moved as spin–orbit coupling moves r²SCAN's. The code is our DFT code, but for the crystal, the spin–orbit shifts and the glass's ε∞, which are VASP's.", "check_against_measurements": {"summary": "This method failed its check, against 20 barriers for holes by photoemission on MoS₂ and WS₂ of one or more layers. A change of insulator was 1.31 eV off (root mean square), where 0.5 was allowed and predicting no change gives 1.28. The values were 1.0 eV off, and the worst, one each of TiO₂ and ZnO, 2.5 eV. Three changes of channel on silica were 0.95 eV off, against 0.57. Six conduction edges by internal photoemission were from 0.4 eV too low to 1.4 eV too high. These figures are from before hydrogen was tethered to the anions in the melt. The channel's gap, which the barrier for electrons subtracts, is unchecked, as are the density, the permittivity and the bonds.", "properties": {}}, "caveats": ["The barriers rest on the dipoles of the film's faces, which the potential and the assumed amount of hydrogen set, and the standard errors leave that out. The potential feels no long-range field, and nothing keeps a film unpolarised. So a stack's barriers are for the film's middle, between faces whose own can differ by 2 eV. An insulator that is grown on a sheet may meet it quite differently, and its screening of the sheet's gap isn't included.", "A stack has a gap if r²SCAN gives it over 0.3 eV at its one k-point. The others are averaged in, and the mean is unsound if they are the majority.", "By our own rule, a cell is partly crystallised if its cations' strongest Bragg peak is over half a perfect crystal's. Glassy ones have 0.15 to 0.4 of it, and some lie between.", "The hybrid's gaps of these glasses can miss those of real films by about 2 eV either way. Silica's is 9.9 eV against a measured 8.9 (Afanas'ev and Stesmans, 2000).", "The quick quench leaves defects in some films, such as molecules of water, or silicon with under four anions."], "against_photoemission": "This very pair wasn't compared. In the check's ZrO₂ on monolayer WS₂, the barrier for holes is 0.57 eV below one group's measured value. Nitrogen moves the valence edge, and this design may miss by another amount.", "this_stack": {"electron_barrier_ev": 1.72, "hole_barrier_ev": 0.326, "r2scan_gap_at_one_k_point_ev": 1.896}, "mean_of_all_stacks": {"electron_barrier_ev": 1.649, "hole_barrier_ev": 0.398, "percent_with_a_gap": 100.0}, "partly_crystallised": false, "strongest_bragg_peak_of_the_cations": 0.276, "closest_pair_across_without_hydrogen": {"atoms": "S–O", "angstrom": 2.83}, "hydrogens_on_no_anion": 0, "quench_ps": 13.8, "structure_from_learned_potential": {"lattice_angstrom": [[10.97, 0.0, 0.0], [-5.485, 9.5, 0.0], [0.0, 0.0, 24.759]], "sites_fractional": [["W", 0.1615, 0.6724, 0.0553], ["S", 0.8302, 0.3418, 0.9905], ["S", 0.8295, 0.3393, 0.1167], ["W", 0.3299, 0.0072, 0.0552], ["S", 0.995, 0.6729, 0.9929], ["S", 0.9952, 0.6727, 0.1187], ["W", 0.162, 0.1752, 0.0559], ["S", 0.8303, 0.8385, 0.9918], ["S", 0.828, 0.8413, 0.1177], ["W", 0.329, 0.5068, 0.055], ["S", 0.9976, 0.174, 0.991], ["S", 0.9931, 0.1731, 0.1179], ["W", 0.4931, 0.8376, 0.0531], ["S", 0.1629, 0.5074, 0.9915], ["S", 0.1618, 0.506, 0.118], ["W", 0.4953, 0.3396, 0.0552], ["S", 0.1624, 0.009, 0.9941], ["S", 0.1633, 0.0076, 0.1188], ["W", 0.6621, 0.6732, 0.0547], ["S", 0.329, 0.3398, 0.9923], ["S", 0.3299, 0.3414, 0.1186], ["W", 0.8312, 0.0075, 0.0535], ["S", 0.4956, 0.6718, 0.9909], ["S", 0.4965, 0.6754, 0.1176], ["W", 0.6624, 0.1764, 0.0532], ["S", 0.3247, 0.8387, 0.9914], ["S", 0.3303, 0.8402, 0.1175], ["W", 0.8292, 0.5063, 0.055], ["S", 0.4938, 0.1737, 0.9912], ["S", 0.4973, 0.1738, 0.1177], ["W", 0.9955, 0.8397, 0.056], ["S", 0.6623, 0.5061, 0.992], ["S", 0.663, 0.5066, 0.118], ["W", 0.9961, 0.3398, 0.0541], ["S", 0.6615, 0.0072, 0.9905], ["S", 0.6616, 0.0074, 0.113], ["O", 0.9879, 0.8117, 0.6508], ["La", 0.3273, 0.4158, 0.5315], ["O", 0.7332, 0.671, 0.2405], ["O", 0.2071, 0.0924, 0.2619], ["O", 0.9399, 0.5318, 0.278], ["O", 0.7154, 0.3772, 0.7248], ["Zr", 0.5672, 0.4027, 0.6833], ["Zr", 0.9038, 0.4108, 0.6944], ["O", 0.0014, 0.5502, 0.6378], ["O", 0.5395, 0.8702, 0.508], ["Zr", 0.9852, 0.3967, 0.4566], ["O", 0.8416, 0.6902, 0.8382], ["Zr", 0.6856, 0.0161, 0.7017], ["O", 0.3649, 0.2413, 0.5676], ["O", 0.7714, 0.7907, 0.557], ["N", 0.3856, 0.5957, 0.4615], ["Zr", 0.9054, 0.9642, 0.5151], ["Zr", 0.9386, 0.1724, 0.6086], ["Zr", 0.2451, 0.8326, 0.8582], ["Zr", 0.3572, 0.8395, 0.7206], ["O", 0.5968, 0.506, 0.7618], ["O", 0.2918, 0.6934, 0.6474], ["Zr", 0.6874, 0.1249, 0.4925], ["N", 0.066, 0.3709, 0.7187], ["O", 0.8384, 0.8791, 0.3243], ["O", 0.1193, 0.3279, 0.8216], ["O", 0.37, 0.7729, 0.387], ["La", 0.7705, 0.5266, 0.5543], ["Zr", 0.6548, 0.83, 0.2833], ["O", 0.864, 0.2222, 0.3161], ["Zr", 0.3082, 0.0786, 0.5032], ["O", 0.1129, 0.6141, 0.4671], ["O", 0.7334, 0.5641, 0.3419], ["La", 0.5904, 0.3993, 0.4132], ["N", 0.7855, 0.8883, 0.4428], ["N", 0.5338, 0.9771, 0.7587], ["O", 0.4572, 0.0505, 0.2929], ["O", 0.5919, 0.6284, 0.4066], ["N", 0.1647, 0.3203, 0.6142], ["O", 0.1164, 0.3198, 0.4756], ["Zr", 0.6689, 0.1471, 0.2791], ["O", 0.6849, 0.5825, 0.6416], ["N", 0.1721, 0.4462, 0.3701], ["O", 0.3359, 0.2456, 0.4602], ["Zr", 0.9946, 0.4272, 0.3289], ["O", 0.7091, 0.3003, 0.2299], ["Zr", 0.1371, 0.5078, 0.7961], ["O", 0.2062, 0.8462, 0.7787], ["O", 0.2265, 0.8914, 0.6804], ["O", 0.5798, 0.5088, 0.5053], ["La", 0.6522, 0.0901, 0.8405], ["O", 0.4388, 0.9598, 0.8763], ["Zr", 0.2127, 0.1506, 0.6258], ["O", 0.0906, 0.9681, 0.4894], ["O", 0.5138, 0.1176, 0.5311], ["N", 0.8331, 0.1015, 0.5399], ["Zr", 0.8129, 0.7363, 0.3877], ["Zr", 0.4089, 0.2325, 0.3024], ["O", 0.0051, 0.7156, 0.5472], ["N", 0.39, 0.3663, 0.3564], ["N", 0.8318, 0.0595, 0.7716], ["O", 0.5624, 0.117, 0.4235], ["O", 0.2939, 0.0659, 0.3607], ["O", 0.8099, 0.3448, 0.5051], ["Zr", 0.3309, 0.7433, 0.4704], ["O", 0.6148, 0.3009, 0.3256], ["O", 0.4062, 0.4683, 0.6892], ["Zr", 0.1364, 0.764, 0.6095], ["N", 0.3206, 0.6307, 0.7514], ["Zr", 0.4334, 0.9783, 0.3714], ["O", 0.1221, 0.0976, 0.7037], ["Zr", 0.2363, 0.4871, 0.6691], ["O", 0.5067, 0.3883, 0.2425], ["O", 0.6096, 0.7854, 0.6912], ["O", 0.1878, 0.6331, 0.8607], ["O", 0.4757, 0.6634, 0.2974], ["O", 0.477, 0.6397, 0.5745], ["O", 0.0289, 0.0487, 0.5857], ["O", 0.7068, 0.3316, 0.8417], ["O", 0.6771, 0.9866, 0.2293], ["N", 0.6336, 0.9606, 0.3364], ["O", 0.8548, 0.8013, 0.7349], ["N", 0.0267, 0.8099, 0.3821], ["Zr", 0.0764, 0.9013, 0.7296], ["O", 0.288, 0.9129, 0.4543], ["Zr", 0.834, 0.8864, 0.8097], ["Zr", 0.826, 0.0427, 0.3788], ["O", 0.9608, 0.5239, 0.7707], ["Zr", 0.6012, 0.702, 0.4865], ["O", 0.2568, 0.9916, 0.5849], ["N", 0.0442, 0.1106, 0.3713], ["O", 0.8355, 0.6435, 0.4586], ["O", 0.6448, 0.3297, 0.6193], ["O", 0.903, 0.4419, 0.3929], ["N", 0.5187, 0.9738, 0.6441], ["O", 0.6045, 0.7399, 0.8164], ["O", 0.0441, 0.0028, 0.7993], ["Zr", 0.4855, 0.1301, 0.6123], ["Zr", 0.4591, 0.8038, 0.5895], ["Zr", 0.0526, 0.7683, 0.4617], ["O", 0.84, 0.1852, 0.4329], ["O", 0.7853, 0.9682, 0.8776], ["Zr", 0.2021, 0.2811, 0.4046], ["Zr", 0.0421, 0.1843, 0.7634], ["O", 0.8114, 0.2146, 0.6619], ["O", 0.2825, 0.7664, 0.5517], ["Zr", 0.7636, 0.4901, 0.798], ["Zr", 0.3942, 0.5857, 0.3712], ["Zr", 0.091, 0.979, 0.3347], ["O", 0.0867, 0.8476, 0.8904], ["Zr", 0.5097, 0.6332, 0.7449], ["O", 0.8325, 0.9934, 0.6531], ["O", 0.4022, 0.2031, 0.6716], ["Zr", 0.7983, 0.7936, 0.6476], ["Zr", 0.7373, 0.481, 0.2698], ["H", 0.7422, 0.6811, 0.2017], ["H", 0.193, 0.084, 0.2233], ["H", 0.6785, 0.9921, 0.1896], ["H", 0.4847, 0.4631, 0.2413], ["H", 0.782, 0.9403, 0.9148], ["H", 0.0894, 0.9211, 0.9126], ["H", 0.9204, 0.7262, 0.864], ["H", 0.5608, 0.7478, 0.8488]]}, "structure_after_r2scan": {"lattice_angstrom": [[10.97, 0.0, 0.0], [-5.485, 9.5, 0.0], [0.0, 0.0, 24.759]], "sites_fractional": [["W", 0.1258, 0.671, 0.0524], ["S", 0.7945, 0.3398, 0.988], ["S", 0.7933, 0.3384, 0.1152], ["W", 0.2941, 0.0055, 0.052], ["S", 0.9595, 0.6714, 0.9891], ["S", 0.9598, 0.671, 0.1162], ["W", 0.1268, 0.1731, 0.0533], ["S", 0.7942, 0.8372, 0.9895], ["S", 0.793, 0.8387, 0.1157], ["W", 0.2935, 0.5055, 0.0524], ["S", 0.9614, 0.1726, 0.9889], ["S", 0.9589, 0.1722, 0.1162], ["W", 0.459, 0.8373, 0.0512], ["S", 0.1266, 0.5048, 0.9888], ["S", 0.1263, 0.5047, 0.1158], ["W", 0.4595, 0.338, 0.0524], ["S", 0.1264, 0.0075, 0.9903], ["S", 0.1281, 0.0056, 0.1162], ["W", 0.6261, 0.6714, 0.0522], ["S", 0.2927, 0.3384, 0.9892], ["S", 0.2943, 0.3398, 0.1163], ["W", 0.7946, 0.0059, 0.0519], ["S", 0.4598, 0.6707, 0.9882], ["S", 0.4602, 0.6729, 0.1156], ["W", 0.6269, 0.1739, 0.0513], ["S", 0.2914, 0.8367, 0.9886], ["S", 0.2939, 0.8384, 0.1153], ["W", 0.7936, 0.505, 0.0522], ["S", 0.4593, 0.1725, 0.9881], ["S", 0.4607, 0.1718, 0.1156], ["W", 0.9606, 0.8381, 0.0528], ["S", 0.6263, 0.5047, 0.9888], ["S", 0.6266, 0.5046, 0.1155], ["W", 0.9598, 0.3385, 0.0521], ["S", 0.6275, 0.006, 0.9884], ["S", 0.6255, 0.0059, 0.113], ["O", 0.988, 0.7996, 0.6548], ["La", 0.3469, 0.4037, 0.5341], ["O", 0.7426, 0.6629, 0.2407], ["O", 0.2263, 0.0937, 0.2623], ["O", 0.9463, 0.5223, 0.2742], ["O", 0.7265, 0.3753, 0.7273], ["Zr", 0.5819, 0.4087, 0.6855], ["Zr", 0.9121, 0.4143, 0.6904], ["O", 0.9885, 0.5468, 0.6297], ["O", 0.5456, 0.8342, 0.5184], ["Zr", 0.0466, 0.4028, 0.4447], ["O", 0.8649, 0.7067, 0.835], ["Zr", 0.6908, 0.0177, 0.6997], ["O", 0.3845, 0.2296, 0.5695], ["O", 0.7803, 0.8004, 0.5558], ["N", 0.3933, 0.582, 0.4647], ["Zr", 0.9261, 0.9814, 0.5149], ["Zr", 0.9594, 0.1786, 0.6139], ["Zr", 0.2603, 0.8371, 0.8588], ["Zr", 0.361, 0.8464, 0.7216], ["O", 0.6204, 0.5201, 0.7614], ["O", 0.2794, 0.6976, 0.6522], ["Zr", 0.7164, 0.1538, 0.4941], ["N", 0.0757, 0.3736, 0.7117], ["O", 0.8441, 0.8763, 0.324], ["O", 0.1306, 0.3353, 0.817], ["O", 0.3895, 0.767, 0.3931], ["La", 0.7956, 0.5339, 0.5584], ["Zr", 0.6548, 0.826, 0.2875], ["O", 0.869, 0.2177, 0.3141], ["Zr", 0.3269, 0.0689, 0.5058], ["O", 0.1262, 0.6098, 0.4691], ["O", 0.7536, 0.561, 0.3439], ["La", 0.6366, 0.3998, 0.4201], ["N", 0.8008, 0.8923, 0.4435], ["N", 0.5426, 0.9685, 0.7602], ["O", 0.4569, 0.0456, 0.301], ["O", 0.6077, 0.6275, 0.4071], ["N", 0.1842, 0.3063, 0.6158], ["O", 0.1392, 0.2892, 0.4748], ["Zr", 0.6683, 0.1417, 0.2826], ["O", 0.6922, 0.5908, 0.6434], ["N", 0.1723, 0.4326, 0.3767], ["O", 0.3772, 0.2428, 0.4628], ["Zr", 0.0058, 0.421, 0.3248], ["O", 0.6992, 0.2892, 0.2311], ["Zr", 0.1531, 0.5154, 0.7906], ["O", 0.2166, 0.8545, 0.7808], ["O", 0.2297, 0.904, 0.6823], ["O", 0.5977, 0.5194, 0.5123], ["La", 0.6639, 0.1052, 0.8368], ["O", 0.4521, 0.9672, 0.8783], ["Zr", 0.2232, 0.1349, 0.6285], ["O", 0.1102, 0.9767, 0.4866], ["O", 0.5251, 0.0964, 0.534], ["N", 0.8593, 0.122, 0.5419], ["Zr", 0.8265, 0.7373, 0.3874], ["Zr", 0.4222, 0.2327, 0.307], ["O", 0.0225, 0.7294, 0.5456], ["N", 0.4035, 0.37, 0.3593], ["N", 0.8396, 0.0722, 0.7718], ["O", 0.5778, 0.116, 0.4257], ["O", 0.2914, 0.081, 0.3662], ["O", 0.7851, 0.3546, 0.4978], ["Zr", 0.3461, 0.736, 0.4765], ["O", 0.628, 0.2982, 0.3287], ["O", 0.4193, 0.4641, 0.6954], ["Zr", 0.145, 0.7666, 0.6119], ["N", 0.3396, 0.6364, 0.7483], ["Zr", 0.4413, 0.968, 0.3781], ["O", 0.1296, 0.0938, 0.705], ["Zr", 0.2658, 0.4929, 0.6637], ["O", 0.5123, 0.3922, 0.2484], ["O", 0.6084, 0.7892, 0.678], ["O", 0.2009, 0.6373, 0.8576], ["O", 0.481, 0.6552, 0.3021], ["O", 0.4116, 0.5922, 0.5974], ["O", 0.03, 0.035, 0.5896], ["O", 0.729, 0.3483, 0.8435], ["O", 0.6689, 0.978, 0.2315], ["N", 0.6392, 0.9593, 0.3399], ["O", 0.8479, 0.8106, 0.7347], ["N", 0.0395, 0.8123, 0.3817], ["Zr", 0.0751, 0.8978, 0.7324], ["O", 0.3009, 0.9042, 0.4539], ["Zr", 0.8376, 0.8978, 0.8092], ["Zr", 0.8387, 0.0459, 0.3806], ["O", 0.979, 0.5366, 0.7653], ["Zr", 0.623, 0.7045, 0.4853], ["O", 0.262, 0.9847, 0.5851], ["N", 0.0513, 0.1074, 0.3687], ["O", 0.8469, 0.6429, 0.4577], ["O", 0.6637, 0.3384, 0.6216], ["O", 0.9258, 0.4408, 0.3898], ["N", 0.5152, 0.9715, 0.6478], ["O", 0.6112, 0.7396, 0.8157], ["O", 0.0473, 0.0072, 0.8009], ["Zr", 0.5065, 0.1399, 0.6133], ["Zr", 0.4635, 0.7943, 0.598], ["Zr", 0.0653, 0.7667, 0.4621], ["O", 0.8668, 0.196, 0.4339], ["O", 0.7788, 0.9753, 0.8771], ["Zr", 0.2285, 0.2461, 0.4078], ["Zr", 0.0506, 0.1909, 0.7597], ["O", 0.8127, 0.2138, 0.6592], ["O", 0.2953, 0.7693, 0.5548], ["Zr", 0.7839, 0.5029, 0.797], ["Zr", 0.4024, 0.5663, 0.3763], ["Zr", 0.0956, 0.9763, 0.3315], ["O", 0.1085, 0.8669, 0.892], ["Zr", 0.5332, 0.6473, 0.7406], ["O", 0.8522, 0.0038, 0.6604], ["O", 0.4179, 0.2059, 0.6728], ["Zr", 0.8115, 0.8043, 0.6434], ["Zr", 0.7448, 0.4779, 0.2712], ["H", 0.723, 0.6581, 0.2025], ["H", 0.2128, 0.0978, 0.2242], ["H", 0.6579, 0.9784, 0.1926], ["H", 0.493, 0.4686, 0.2537], ["H", 0.748, 0.924, 0.9107], ["H", 0.1133, 0.9561, 0.8853], ["H", 0.9416, 0.7428, 0.8616], ["H", 0.5547, 0.7643, 0.838]]}, "definitions": "The barrier for holes is the channel's valence edge less the insulator's, and that for electrons is the insulator's conduction edge less the channel's. By our own rule, the glass's valence edge passes over one filled level for every 20 anions, which in oxides usually puts it 0.2 to 0.7 eV under the highest, and with nitrogen can put it further. Its conduction edge passes over up to as many empty levels that are spread over fewer than ten atoms.", "run_times": ["r²SCAN and HSE06 on the channel in our DFT code, 2 runs (3 to 12 atoms): 22 to 28 s each on 16 vCPUs (AMD EPYC, Intel Xeon).", "melt, quench and vibrations of the glass with PET-MAD, 6 runs (108 atoms): 1,938 to 2,370 s each on 4 vCPUs (AMD EPYC).", "r²SCAN relaxation of the glass in our DFT code, 6 runs (108 atoms): 148 to 864 s each on 16 vCPUs (AMD EPYC, Intel Xeon).", "levels of the glass in our DFT code, once with HSE06 and twice with dielectric-dependent PBE0, 6 runs (108 atoms): 274 to 532 s each on 16 vCPUs (AMD EPYC, Intel Xeon).", "melt and quench of the film with PET-MAD, 16 runs (123 atoms): 1,666 to 1,966 s each on 4 vCPUs (AMD EPYC).", "relaxation of the sheet on the film with PET-MAD and D3, 16 runs (159 atoms): 408 to 501 s each on 4 vCPUs (AMD EPYC).", "r²SCAN+rVV10 relaxation of the stack in our DFT code, 16 runs (159 atoms): 70 to 209 s each on 16 vCPUs (AMD EPYC, Intel Xeon)."]}